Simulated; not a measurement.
{"formula": "Ca2ScPt4Ga3", "space_group": "P-4m2", "property": "plasma frequency and Fermi velocity", "method": {"name": "r²SCAN", "program": "The DFT code and BoltzTraP2 26.3.1", "known_error": "In our tests on 28 metals, its plasma frequencies missed the measured ones by 13% in the median and were mostly too high, most of all in the magnets Fe and FeSn, at 1.7 and 2.6 times the measured."}, "notes": ["BoltzTraP2 interpolated the bands from 276 irreducible k-points. The sums over the Fermi surface are at 300 K, without spin–orbit coupling. The plasma frequency is Drude's, unscreened. All electrons are taken to have one mean free path λ, which isn't calculated. Correlations that make electrons heavier are left out."], "values": {"plasma_frequency_eV": 3.25, "rms_fermi_velocity_1e5_m_per_s": 4.41, "resistivity_times_mean_free_path_1e-16_ohm_m2": 21.2, "lowest_plasma_frequency_eV": 2.59, "highest_plasma_frequency_eV": 3.54, "resistivity_times_mean_free_path_along_best_axis_1e-16_ohm_m2": 17.3, "resistivity_times_mean_free_path_along_worst_axis_1e-16_ohm_m2": 38.5}, "structure": {"cell": {"a": 4.139, "c": 11.218}, "sites": [["Ca", "2g", 0, 0.5, 0.2637], ["Sc", "1a", 0, 0, 0], ["Pt", "1c", 0.5, 0.5, 0.5], ["Pt", "1d", 0, 0, 0.5], ["Pt", "2g", 0, 0.5, 0.8523], ["Ga", "1b", 0.5, 0.5, 0], ["Ga", "2g", 0, 0.5, 0.6293]], "relaxed_in": "r²SCAN", "starting_structure": "a calculated one from the Alexandria database"}, "ground_state": {"method": "r²SCAN", "program": "dft", "energy_above_hull_meV_per_atom": 31, "magnetic_order": "none"}, "notes_on_the_results": {"notes": ["The plasma frequency is 3.54 eV in the ab plane and 2.59 along c, with a root mean square of 3.25. On their own k-mesh, these sums have 0.40 states per eV and atom at the Fermi level.", "The resistivity times λ is 17.3 × 10⁻¹⁶ Ω m² in the ab plane and 38.5 along c, with a harmonic mean of 21.2."]}, "run_times": {"this_property": ["r²SCAN single point with band energies (10 atoms, 256 k-points, bands at 50 k-points): 36 s on 4 vCPUs (AMD EPYC).", "r²SCAN single point with band energies, 4 runs (10 atoms, 256 k-points): from 15 s (bands at 115 k-points) to 35 s (bands at 320 k-points) on 16 vCPUs (AMD EPYC), summing to 1.7 min.", "BoltzTraP2, band interpolation and Boltzmann transport, 3 runs (10 atoms, 8 bands): from 4 s (50 irreducible k-points) to 6 s (276 irreducible k-points) on 4 vCPUs (AMD EPYC), summing to 14 s.", "Together these used 31 vCPU-minutes."]}}